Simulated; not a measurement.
{"formula": "Sr3LaTi4O12", "space_group": "Amm2", "property": "band gap", "method": {"name": "HSE06, without phonons or spin–orbit coupling", "program": "dft", "known_error": "In our tests HSE06 left no gap in two magnets that are measured to have one of about 1 eV or more."}, "notes": ["The calculation keeps the crystal's symmetry, so it could miss a gap that needs orbitals or charges to order, or atoms to pair.", "The remaining notes are on the crystal's structure and ground state.", "r²SCAN+U can choose the wrong magnetic order, or give one to a crystal that really has none."], "caution": "The crystal's structure or ground state is in some doubt; see the notes after the results.", "values": {"band_gap_eV": 0.0, "sizes_of_the_largest_moments_within_atomic_spheres_μB": {"Ti": 0.18}}, "structure": {"cell": {"a": 7.807, "b": 7.811, "c": 7.887}, "sites": [["Sr", "2a", 0, 0, 0], ["Sr", "2a", 0, 0, 0.4979], ["Sr", "2b", 0.5, 0, 0.5031], ["La", "2b", 0.5, 0, 0.006], ["Ti", "8f", 0.2486, 0.2496, 0.2515], ["O", "4c", 0.2224, 0, 0.2459], ["O", "4c", 0.287, 0, 0.761], ["O", "4d", 0, 0.2195, 0.7506], ["O", "4e", 0.5, 0.2155, 0.2471], ["O", "8f", 0.2548, 0.2482, 0.5012]], "relaxed_in": "r²SCAN+U (U = 1.4 eV on Ti)", "starting_structure": "a guess, made by putting other elements into another crystal's structure, and relaxing or resizing it with learned potentials"}, "ground_state": {"method": "r²SCAN+U", "program": "dft", "energy_above_hull_meV_per_atom": 0, "band_gap_eV": 0.0, "magnetic_order": "ferromagnetic"}, "notes_on_the_results": {"notes": ["It isn't counted as a half-metal in HSE06: the minority spin has a gap of 4.12 eV, but the Fermi level lies at or beyond its upper edge.", "The remaining notes are on the crystal's structure and ground state.", "The crystal's relaxation began in space group Pm with 20 atoms in the primitive cell, and ended within 0.03 Å of the higher symmetry of space group Amm2.", "The ground state's Fermi level lies about 0.5 eV above a gap of about 2.6 eV, with 1 electron between them for every 20 atoms.", "The crystal comes out as a metal with its U, which suits insulators: a U favours moments, and an order of charges or orbitals that would open a gap can be missed."]}, "run_times": {"this_property": ["HSE06 single point with band energies, 2 runs (20 atoms, 64 k-points, bands at 7 k-points, spin-polarised): 2.2 to 3.0 min each on 16 vCPUs (AMD EPYC).", "PBEsol+U single point, 2 runs (20 atoms, 12 k-points, spin-polarised): 13 to 15 s each on 4 vCPUs (AMD EPYC).", "PBEsol+U search for the lowest filling of the orbitals (20 atoms, 12 k-points, spin-polarised, light settings): 33 s on 4 vCPUs (AMD EPYC).", "Together these used 87 vCPU-minutes."]}}